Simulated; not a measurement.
{"formula": "CsTlSnSe3", "space_group": "C2/m", "property": "refractive index and optical absorption", "method": {"name": "r²SCAN+rVV10 by independent particles, moved to HSE06's gap, without excitons, local fields, phonons or spin–orbit coupling", "program": "dft", "known_error": "In our tests on 54 crystals with direct gaps over 1.2 eV, it missed the refractive index measured below the gap by 3% on average, while Abbe numbers were about a quarter too high, and absorption near the edge was often only half the measured."}, "notes": ["If p, d or f levels of Tl form a band edge, spin–orbit coupling mixes them, which can brighten a weak or forbidden transition, though not one that parity forbids.", "The onsets share the error of HSE06's gap. In our tests on 150 semiconductors to which it gave 1 to 4 eV, HSE06 missed the measured gap by 0.3 eV on average, and was up to about 1 eV too narrow in ionic ones.", "Coordinates of k are in the reciprocal axes of the conventional cell.", "The remaining notes are on the crystal's structure and ground state.", "The gap in r²SCAN+rVV10 is typically 20 to 30% too narrow, by our tests."], "caution": "Some of these results are doubtful; see the notes after them.", "structure": {"cell": {"a": 13.89, "b": 7.193, "c": 10.259, "beta": 124.8}, "sites": [["Cs", "4i", 0.1988, 0, 0.8346], ["Tl", "4i", 0.3983, 0, 0.6075], ["Sn", "4i", 0.1241, 0, 0.1986], ["Se", "4g", 0, 0.2649, 0], ["Se", "4i", 0.1186, 0, 0.4354], ["Se", "4i", 0.3264, 0, 0.2625]], "relaxed_in": "r²SCAN+rVV10", "starting_structure": "a calculated one, made by putting other elements into a structure from the Materials Project or the Crystallography Open Database and relaxing it with the learned potential PET-OMat"}, "values": {"refractive_index_at_long_wavelengths": 2.45, "electronic_permittivity": 6.03, "refractive_index_at_589_nm": 2.75, "refractive_index_at_589_nm_by_polarisation": {"along b": 2.58, "along c": 2.73, "perpendicular to the bc plane": 2.92}, "birefringence_at_long_wavelengths": 0.231, "birefringence_at_589_nm": 0.339, "abbe_number": null, "onset_of_direct_absorption_at_1_per_μm_eV": 2.48, "onset_above_band_gap_eV": 0.28, "onset_of_direct_absorption_at_10_per_μm_eV": 2.7, "direct_absorption_at_589_nm_per_μm": 0, "efficiency_of_an_ideal_solar_cell_0.5_μm_thick_by_direct_absorption_percent": 11.4}, "ground_state": {"method": "r²SCAN+rVV10", "program": "dft", "energy_above_hull_meV_per_atom": 5, "magnetic_order": "none"}, "notes_on_the_results": {"notes": ["Every transition is moved up by 0.45 eV, which makes the least direct gap 2.44 eV, as in HSE06. The band gap in HSE06 is 2.20 eV, and without phonons nothing is absorbed between the two.", "The transition across r²SCAN+rVV10's least direct gap, at a point near k = (0.29, 0.06, 0.24), is weak: its Kane energy 2|p|²/m is 0.10 eV, as a mean over polarisations. The first transition at that point whose mean Kane energy is 1 eV or more lies 0.57 eV higher.", "The polarisations' onsets lie close together: their spread, from where one reaches 1 per μm to where all do, is 0.03 eV.", "Up to 9 eV, the mean ε₂, smoothed by 0.1 eV, has peaks of 5.8 at 3.1 eV, 8.3 at 4.8 eV and 9.1 at 6.0 eV.", "The mean index rises by 0.5037 from 656 to 486 nm, for an Abbe number of 3.5, which doesn't count, since the crystal absorbs at or near those wavelengths.", "Sunlight (AM1.5G) offers 10.6 mA/cm² above the band gap of 2.20 eV, of which a film 500 nm thick on a mirror, with no reflection at its front, absorbs 6.5 by direct transitions. With only the radiative loss of a perfect absorber with that gap, a film's efficiency would be 11.4%.", "Spin–orbit coupling, which is left out, narrows the least direct gap by 0.06 eV, and may move the onsets by as much."]}, "run_times": {"this_property": ["HSE06 single point with band energies (12 atoms, 30 k-points, bands at 7 k-points): 32 s on 16 vCPUs (Intel Xeon).", "r²SCAN+rVV10 single point with independent-particle optics (12 atoms, 45 k-points, 156 bands, k·p interpolation between the k-points): 1.8 min on 4 vCPUs (Intel Xeon).", "r²SCAN+rVV10 single point with independent-particle optics (12 atoms, 45 k-points, 1 k-point for the optics, 25 empty bands): 42 s on 4 vCPUs (AMD EPYC).", "Together these used 18 vCPU-minutes."]}}